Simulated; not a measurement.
{"formula": "Pt5InAs", "space_group": "P4/mmm", "property": "Bader charges", "method": {"name": "r²SCAN, with Bader's analysis of the density", "program": "our DFT code", "known_error": "In our tests on over 100 crystals, our DFT code's and VASP's mean charges of an element differed by 0.01 e in the median, and by about 0.3 e at most, in perchlorates, where our DFT code's match a calculation with all the electrons."}, "notes": ["Sites are numbered by element in the order of the structure's list, and are given only where an element's atoms differ by 0.05 e or more.", "A Bader charge is not an oxidation state: in a salt it's usually smaller, and in an alloy it also counts how the atoms share the space.", "Our own script averages the atoms' charges, and gives any maximum of the density on a bond between two like atoms of a non-metal or metalloid to those atoms.", "Electrons between the atoms, as in an electride, count as an atom's unless the density has a maximum there.", "The values leave out spin–orbit coupling."], "values": {"mean_charges_e": {"Pt": -0.33, "In": 1.18, "As": 0.45}, "charges_of_unlike_sites_e": {"Pt1": -0.42, "Pt2": -0.3}, "mean_basin_volumes_Å3": {"Pt": 17.9, "In": 12.8, "As": 12.5}}, "structure": {"cell": {"a": 4.021, "c": 7.105}, "sites": [["Pt", "1a", 0, 0, 0], ["Pt", "4i", 0, 0.5, 0.2857], ["In", "1c", 0.5, 0.5, 0], ["As", "1b", 0, 0, 0.5]], "relaxed_in": "r²SCAN", "starting_structure": "a calculated one from the Materials Project"}, "ground_state": {"method": "r²SCAN", "program": "our DFT code", "energy_above_hull_meV_per_atom": 0, "magnetic_order": "none"}, "run_times": {"this_property": ["Our DFT code, r²SCAN single point with Bader charges (7 atoms, 720 k-points): 10 s on 4 vCPUs (AMD EPYC)."]}}